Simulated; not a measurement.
{"formula": "Mn4Cu2Ga2N", "space_group": "P4/mmm", "property": "electric field gradients and quadrupole couplings", "method": {"name": "r²SCAN", "program": "dft", "known_error": "In our tests on 74 crystals, none a known magnet or with a U, 83 quadrupole couplings lay typically 10% from the measured ones, but small ones can be far off, and in four salts with nearly degenerate d orbitals Fe's Mössbauer splittings were mostly 1.6 to 3 times too large."}, "notes": ["The gradients are for atoms at rest. Vzz is the tensor's principal value of largest size. A coupling is the size of eQVzz/h, for the isotope's tabulated quadrupole moment Q (Stone, IAEA, INDC(NDS)-0833, 2021). A site's number counts its element's sites in the structure's order.", "The gradients are those of the magnetic state, whose order, uneven filling of the orbitals or slight distortion can give a site a gradient or an asymmetry that the structure's symmetry forbids. Where it makes a site's atoms differ, the largest is given. An NQR line leaves out the hyperfine field of that order, which would split it.", "The remaining notes are on the crystal's structure and ground state.", "r²SCAN can give a metal moments that are too large, or that the real one lacks, and can choose the wrong order.", "r²SCAN's large moments on Mn made several metals' volumes over 5% too large in our tests."], "caution": "Some of these results are doubtful; see the notes after them.", "structure": {"cell": {"a": 3.904, "c": 7.549}, "sites": [["Mn", "2e", 0, 0.5, 0.5], ["Mn", "2g", 0, 0, 0.229], ["Cu", "2f", 0, 0.5, 0], ["Ga", "2h", 0.5, 0.5, 0.2275], ["N", "1b", 0, 0, 0.5]], "relaxed_in": "r²SCAN", "starting_structure": "a calculated one, made by putting other elements into a structure from the Materials Project or the Crystallography Open Database and relaxing it with the learned potential PET-OMat"}, "values": {"sites": {"Mn1": {"Vzz_1e21_V_per_m2": -8.76, "asymmetry": 0.23, "isotope": "55Mn", "quadrupole_coupling_size_MHz": 69.9, "highest_NQR_line_MHz": 20.8}, "Mn2": {"Vzz_1e21_V_per_m2": -4.2, "asymmetry": 0.14, "isotope": "55Mn", "quadrupole_coupling_size_MHz": 33.5, "highest_NQR_line_MHz": 10.0}, "Cu": {"Vzz_1e21_V_per_m2": -2.29, "asymmetry": 0.34, "Vzz_axis": "at right angles to c", "isotope": "63Cu", "quadrupole_coupling_size_MHz": 12.2, "highest_NQR_line_MHz": 6.2}, "Ga": {"Vzz_1e21_V_per_m2": 3.03, "asymmetry": 0.54, "isotope": "69Ga", "quadrupole_coupling_size_MHz": 12.5, "highest_NQR_line_MHz": 6.56}, "N": {"Vzz_1e21_V_per_m2": -0.64, "asymmetry": 0.17, "isotope": "14N", "quadrupole_coupling_size_MHz": 0.317, "highest_NQR_line_MHz": 0.251}}}, "ground_state": {"method": "r²SCAN", "program": "dft", "energy_above_hull_meV_per_atom": 38, "magnetic_order": "antiferromagnetic"}, "notes_on_the_results": {"notes": ["By Löwdin's projections, Cu's d orbitals hold 9.71 electrons, and dxy + dx²−y² − (dxz + dyz)/2 − dz² is −0.03, with z along the axis of Vzz. These counts move charge from anions to cations, so they compare only between sites with like neighbours, and to about 0.03 electron. A positive imbalance makes Vzz more positive, but uneven p orbitals, which aren't counted, often outweigh it.", "At Mn1, Mn2, Ga and N, a coarser mesh of k-points may change the gradient by up to a quarter, or by 0.04 × 10²¹ V/m² where it is small.", "The remaining notes are on the crystal's structure and ground state.", "In its magnetic order, a distortion strains the crystal by up to 0.8% and shifts atoms by up to 0.05 Å, which is averaged out in the structure that is given."]}, "run_times": {"this_property": ["r²SCAN single point with electric field gradients, 2 runs (18 atoms, spin-polarised): 2.0 min (392 k-points) and 4.1 min (768 k-points) on 16 vCPUs (AMD EPYC).", "r²SCAN single point (18 atoms, 392 k-points, spin-polarised): 2.2 min on 16 vCPUs (AMD EPYC).", "Together these used 2.2 vCPU-hours."]}}